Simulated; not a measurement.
{"formula": "PdSO4", "space_group": "Cc", "property": "relaxed structure and formation energy", "method": {"name": "r²SCAN+rVV10", "program": "dft", "known_error": "On layered crystals in our tests, it missed measured formation enthalpies by 0.08 eV per atom and volumes by 1.9% on average. Its competing phases and elements may have used any of our builds. Put on one zero, their energies agreed within 0.13 meV per atom in nine of ten, but about one magnetic run in fifty ended in another state."}, "notes": ["The hull is built from a list of measured and predicted phases of these elements, in the same method. Most of those were relaxed by a learned potential and then loosely by DFT, which in a few left the potential's cell as it was.", "In our tests the cohesive energies of 22 transition metals missed by 0.4 eV per atom on average, and a compound carries its elements' errors in proportion.", "A label such as Pd1 counts that element's sites, in the structure's order.", "In our tests on compounds of Rh, Ir, Pd, Pt or Au with oxygen or a halogen, the gap in r²SCAN+rVV10 was typically 30 to 50% narrower than HSE06's, which may itself be too wide."], "caution": "Some of these results are doubtful; see the notes after them.", "structure": {"cell": {"a": 8.608, "b": 8.609, "c": 9.159, "beta": 107.17}, "sites": [["Pd", "4a", 0, 0.0778, 0], ["Pd", "4a", 0.0538, 0.4217, 0.6745], ["S", "4a", 0.2762, 0.1713, 0.5873], ["S", "4a", 0.277, 0.3281, 0.0873], ["O", "4a", 0.1161, 0.2776, 0.9865], ["O", "4a", 0.1781, 0.2212, 0.6876], ["O", "4a", 0.1936, 0.0444, 0.483], ["O", "4a", 0.2581, 0.4569, 0.1886], ["O", "4a", 0.2967, 0.3004, 0.4874], ["O", "4a", 0.3596, 0.2003, 0.1893], ["O", "4a", 0.3721, 0.3789, 0.9847], ["O", "4a", 0.4352, 0.1195, 0.6912]], "relaxed_in": "r²SCAN+rVV10", "before_relaxation": {"source": "a calculated one from the Open Quantum Materials Database", "space_group": "Cc", "cell": {"a": 8.607, "b": 8.635, "c": 8.92, "beta": 91.47}, "sites": [["Pd", "4a", 0, 0.0785, 0], ["Pd", "4a", 0.0045, 0.4214, 0.6758], ["S", "4a", 0.2515, 0.1701, 0.5881], ["S", "4a", 0.2515, 0.3299, 0.0879], ["O", "4a", 0.1168, 0.2818, 0.9901], ["O", "4a", 0.122, 0.2181, 0.6859], ["O", "4a", 0.2009, 0.0431, 0.4841], ["O", "4a", 0.2064, 0.4571, 0.1915], ["O", "4a", 0.2992, 0.3004, 0.4902], ["O", "4a", 0.3043, 0.1997, 0.1861], ["O", "4a", 0.3749, 0.3798, 0.9837], ["O", "4a", 0.3802, 0.1198, 0.6925]]}}, "values": {"formation_energy_eV_per_atom": -1.069, "energy_above_hull_meV_per_atom": 29, "cohesive_energy_eV_per_atom": 4.22, "band_gap_eV": 1.32, "gap_is_direct": false, "least_direct_gap_eV": 1.39, "density_g_per_cm3": 4.15, "volume_Å3_per_atom": 13.51, "magnetic_order": "none", "dimensions_of_bonding": 2, "is_polar": true, "nearest_neighbours_Å": {"S–O": 1.48, "Pd–O": 2.01}, "neighbours": {"Pd1 and Pd2": "4 O at 2.01 to 2.02 Å [PdO₄ square]", "S1 and S2": "4 O at 1.48 to 1.49 Å", "O1, O2, O3, O4, O5, O6, O7 and O8": "1 S at 1.48 to 1.49 Å and 1 Pd at 2.01 to 2.02 Å (S–O–Pd 126 to 128°)"}, "lowest_mixture_of_other_formulas": [{"formula": "PdS2O7", "space_group": "P2_1/c", "share_of_atoms": 0.833, "formation_energy_eV_per_atom": -1.141, "structure_is_from": "the Materials Project"}, {"formula": "PdO", "space_group": "P4_2/mmc", "share_of_atoms": 0.167, "formation_energy_eV_per_atom": -0.611, "structure_is_from": "the Materials Project"}], "energy_above_that_mixture_meV_per_atom": -16}, "notes_on_the_results": {"notes": ["DFT reaches this structure both by itself and after a learned potential has taken the relaxation's first steps. No distortion of lower symmetry was looked for, except any that an order of spins or orbitals brings, so the crystal may be unstable against one.", "The crystal's relaxation moved far from the starting structure.", "Through its 4 O, each Pd shares corners with 4 S. Through its 4 O, each S shares corners with 4 Pd.", "The strongest bonds, judged by their lengths, form layers, and the shortest contact between those is O–O at 2.96 Å.", "The formation energy is relative to fcc Pd (ferromagnetic in r²SCAN+rVV10, unlike the real metal; the moments lower that metal by about 10 meV per Pd atom), orthorhombic S₈ and O₂ molecules.", "The crystal lies 29 meV per atom above another structure of this formula, one from OQMD in space group P4_2/m. That structure has a formation energy of −1.098 eV per atom and 13.1 Å³ per atom, and is listed with 12 atoms in its primitive cell. On its own mesh of k-points, that structure's gap is 2.0 eV in r²SCAN+rVV10.", "Another structure of this formula, one from the Materials Project in space group C2/c, lies 18 meV per atom below the crystal.", "No moments survive from a start with parallel spins.", "The band gap is indirect, from the zone-boundary point k = (0, 1, 0) to Γ. The least direct gap lies at the zone-boundary point k = (0, 0, 0.5). Here k is in the reciprocal axes of the conventional cell."]}, "run_times": {"relaxation_and_ground_state": ["The learned potential PET-MAD, first guess at the structure, which DFT may not use (24 atoms): 23 s on 4 vCPUs (AMD EPYC).", "r²SCAN+rVV10 single point, 2 runs (24 atoms, 30 k-points, spin-polarised): 8 to 14 s each on 16 vCPUs (AMD EPYC).", "r²SCAN+rVV10 relaxation, 5 runs (24 atoms): from 8 s (32 k-points, 2 steps) to 24 s (30 k-points, 9 steps) on 16 vCPUs (AMD EPYC), summing to 76 s.", "r²SCAN+rVV10 single point with band energies, 2 runs (24 atoms, 32 k-points): 11 s (bands at 27 k-points) and 14 s (bands at 89 k-points) on 16 vCPUs (AMD EPYC).", "Together these used 34 vCPU-minutes."]}}